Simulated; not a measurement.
{"material": "amorphous Si₁₉Ge₁₀Se₅₄Te₁₇", "family": "infrared chalcogenide glasses", "design": {"base": "Se", "second": "Te", "second_percent": 17, "third": "Si", "third_percent": 19, "fourth": "Ge", "fourth_percent": 10}, "nominal_atomic_percent": {"Ge": 10.0, "Se": 54.0, "Si": 19.0, "Te": 17.0}, "method": "One cell of this glass, which learned potentials quenched from the melt and DFT then relaxed. One cell's values scatter about the glass's. The melts were cooled under a load, which was chosen to bring six trial glasses near their measured densities. So fast a quench leaves more disorder than a real glass has, and the composition may really crystallise or unmix. VASP then calculated the cells in r²SCAN+rVV10 at one k-point, without spin. A cell counts as relaxed if no force is over 0.15 eV/Å. A learned potential proposes how the ions follow a strain or a field, and directions in which it slides are pinned. That can leave one cell's modulus a fifth too high. The moduli are Voigt's averages, an upper bound. Neighbours are counted within 0.4 Å of the sum of their covalent radii but not across four-membered rings, and their means are over the atoms. The mean bond length averages each kind of bond's median. The formation energy is from the elements' crystals and molecules, whose runs had their own cutoff and k-meshes, with no correction. The electrons' responses are plain r²SCAN's. The spectrum is of independent electrons on a finer mesh, with the empty bands raised by HSE06's shift. Tauc's line is fitted where α is 100,000 to 400,000 per cm. The index is at 1550 nm, from that spectrum alone. The index leaves out the defects' absorption, below the Tauc gap or under 0.25 eV in r²SCAN. A nearly gapless cell's index can be a fifth from the others'.", "check_against_measurements": {"summary": "Against measurements on chalcogenide films and glasses, this method's mean error, and its root-mean-square error in a change, were: density 3% low and 4% (32 cases, and 1 with no value); Young's modulus 14% low and 20% (32 cases); index 7% high and 11% (18 cases); dielectric constant κ 4% high and 24% (8 cases, and 2 with no value); Tauc gap 22% low and 29% (27 cases). Over amorphous materials of all sorts, they were 1% high and 2% for 50 bond lengths, and 1% high and 13% for 53 coordination numbers. Between like materials the Tauc gap did no better than predicting no change. There were too few cases to judge dielectric constant κ. No formation energy or thermal conductivity was compared.", "properties": {"density": {"bar": "met", "least_change_taken_as_resolved": "10%"}, "Young's modulus": {"bar": "missed, with an error in a change of 20%, against a bar of 13% and 44% for predicting no change", "least_change_taken_as_resolved": "22%"}, "refractive index": {"bar": "missed, with an error in a change of 11%, against a bar of 3.5% and 22% for predicting no change", "least_change_taken_as_resolved": "13%"}, "mean bond length": {"bar": "missed, with an error in a change of 2.7% among films, against a bar of 2% and 22% for predicting no change", "least_change_taken_as_resolved": "4%"}, "mean coordination number": {"bar": "missed, with an error in a change of 13% (15% among films), against a bar of 10% and 69% for predicting no change", "least_change_taken_as_resolved": "17%"}}, "failed": {"Tauc gap, between like materials": "an error in a change of 29%, against a bar of 9% and 24% for predicting no change"}}, "atoms_in_the_cell": {"Ge": 10, "Se": 54, "Si": 19, "Te": 17}, "density_g_per_cm3": 3.89, "mean_coordination": 2.56, "mean_bond_length_angstrom": 2.383, "formation_energy_ev_per_atom": -0.248, "refractive_index": 2.459, "tauc_gap_ev": 1.419, "hse06_gap_between_levels_at_gamma_ev": 0.725, "failures": ["It gave no elastic constants. They came out unstable, which this method's noise can cause.", "It gave no response to a field. Its ε∞ was very uneven or far too large, as a level in the gap can make it, and is left out."], "structure_from_the_learned_potential": {"cubic_cell_side_angstrom": 14.853, "positions_angstrom": {"Ge": [[11.447, 1.636, 4.514], [1.763, 4.072, 3.022], [1.666, 12.465, 14.429], [11.537, 9.061, 12.241], [13.468, 14.051, 13.779], [12.731, 5.539, 12.49], [4.138, 7.926, 10.297], [6.298, 3.501, 4.187], [10.916, 0.824, 13.138], [8.428, 7.76, 8.131]], "Se": [[10.968, 4.54, 8.871], [1.679, 6.979, 11.267], [8.522, 14.185, 10.708], [3.45, 1.107, 5.716], [5.202, 12.307, 10.083], [0.64, 3.892, 5.12], [9.252, 10.648, 14.703], [4.141, 8.09, 13.889], [2.362, 14.454, 8.864], [0.768, 13.187, 5.733], [3.695, 6.72, 8.098], [5.84, 0.445, 8.322], [9.731, 0.739, 3.102], [2.211, 14.698, 13.933], [2.81, 3.405, 10.525], [11.694, 3.999, 4.193], [5.599, 0.767, 12.063], [10.568, 4.553, 12.718], [11.397, 13.357, 12.845], [2.257, 1.93, 2.122], [4.37, 12.291, 6.46], [14.319, 12.436, 0.458], [14.592, 4.261, 1.791], [1.543, 10.821, 8.716], [12.954, 7.388, 11.108], [2.889, 11.13, 1.136], [12.393, 11.132, 5.95], [8.02, 6.932, 13.898], [2.321, 4.718, 13.887], [2.903, 6.11, 2.506], [9.428, 9.398, 3.493], [0.76, 8.245, 14.673], [3.545, 13.625, 3.149], [8.646, 11.654, 6.518], [8.012, 3.114, 10.609], [6.485, 9.194, 8.186], [13.363, 10.821, 12.015], [5.841, 1.74, 2.647], [6.692, 5.462, 2.901], [13.588, 1.031, 3.692], [5.595, 6.104, 11.026], [14.205, 3.807, 11.716], [10.653, 11.054, 9.463], [2.123, 11.075, 12.552], [5.067, 8.104, 4.895], [8.745, 1.358, 13.929], [13.036, 6.137, 14.767], [6.852, 9.681, 12.078], [6.317, 9.359, 1.21], [7.308, 5.946, 7.049], [11.449, 1.486, 10.893], [4.381, 4.331, 5.382], [10.362, 8.342, 6.833], [7.673, 12.392, 2.954]], "Si": [[8.199, 10.439, 1.879], [4.403, 13.542, 8.343], [7.255, 7.421, 11.791], [6.293, 14.289, 10.338], [9.288, 11.531, 4.324], [10.552, 10.599, 7.218], [5.569, 7.425, 7.053], [7.831, 1.209, 11.865], [7.599, 9.145, 14.164], [0.896, 12.903, 8.022], [1.443, 4.7, 11.761], [2.22, 6.948, 13.531], [12.93, 11.202, 9.853], [10.286, 3.43, 10.757], [4.725, 6.029, 3.902], [13.793, 3.307, 3.693], [2.526, 9.662, 14.288], [3.844, 1.022, 3.461], [2.967, 13.735, 5.353]], "Te": [[0.034, 5.679, 8.316], [13.571, 13.562, 9.117], [12.741, 2.858, 7.964], [14.182, 9.57, 8.357], [11.049, 0.936, 6.991], [2.238, 9.442, 4.239], [9.337, 7.083, 10.418], [12.659, 1.414, 0.061], [8.062, 2.825, 5.981], [14.534, 9.469, 3.285], [1.367, 7.381, 6.242], [11.445, 12.789, 4.171], [1.578, 3.432, 8.217], [11.678, 8.28, 14.843], [8.184, 0.271, 5.099], [13.778, 7.371, 4.845], [0.494, 14.499, 11.988]]}}, "structure_relaxed_by_dft": {"cubic_cell_side_angstrom": 14.864, "positions_angstrom": {"Ge": [[11.227, 1.451, 4.543], [1.536, 4.117, 3.102], [1.977, 12.481, 14.593], [11.572, 9.097, 12.276], [13.797, 14.073, 13.809], [12.844, 5.577, 12.141], [4.104, 8.08, 10.349], [6.132, 3.617, 4.23], [11.183, 0.841, 13.117], [8.295, 7.919, 8.051]], "Se": [[11.059, 4.418, 8.697], [1.645, 7.147, 11.273], [8.663, 14.137, 10.728], [3.416, 1.215, 5.739], [5.282, 12.347, 10.096], [0.481, 3.732, 5.215], [9.411, 10.285, 0.104], [4.222, 7.955, 13.889], [2.504, 14.606, 8.859], [0.804, 13.253, 5.842], [3.513, 7.133, 8.075], [5.967, 0.494, 8.38], [9.502, 0.583, 3.141], [2.485, 14.723, 14.075], [2.965, 3.718, 10.324], [11.463, 3.829, 4.25], [5.795, 0.74, 12.144], [10.709, 4.61, 12.545], [11.69, 13.377, 12.901], [2.033, 1.994, 2.16], [4.46, 12.422, 6.439], [14.598, 12.49, 0.563], [14.32, 4.343, 1.978], [1.701, 10.925, 8.781], [12.854, 7.511, 10.855], [3.324, 11.115, 1.202], [12.724, 11.14, 6.201], [8.037, 6.747, 13.831], [2.129, 4.754, 13.801], [2.748, 6.081, 2.482], [9.226, 9.073, 3.821], [0.911, 8.409, 14.785], [3.424, 13.74, 3.16], [8.977, 11.778, 6.64], [8.134, 3.054, 10.604], [6.447, 9.451, 7.989], [13.528, 10.77, 12.235], [5.634, 1.948, 2.606], [6.555, 5.609, 2.987], [13.417, 0.912, 3.784], [5.581, 6.188, 10.903], [14.296, 3.916, 11.208], [10.856, 11.02, 9.629], [2.408, 11.122, 12.672], [4.625, 8.257, 4.83], [9.0, 1.331, 13.943], [13.534, 6.051, 14.33], [6.914, 9.658, 12.237], [6.369, 9.086, 1.298], [7.121, 6.174, 6.928], [11.561, 1.43, 10.821], [4.238, 4.471, 5.457], [10.41, 8.379, 6.935], [7.833, 12.174, 3.044]], "Si": [[8.216, 10.139, 2.07], [4.511, 13.619, 8.367], [7.26, 7.409, 11.767], [6.432, 14.3, 10.379], [9.414, 11.287, 4.444], [10.802, 10.605, 7.366], [5.389, 7.684, 6.963], [8.031, 1.169, 11.902], [7.679, 8.942, 14.265], [1.016, 13.017, 8.13], [1.479, 4.828, 11.596], [2.186, 7.014, 13.539], [13.11, 11.293, 10.109], [10.409, 3.383, 10.653], [4.539, 6.138, 3.93], [13.592, 3.187, 3.803], [2.798, 9.676, 14.385], [3.686, 1.141, 3.458], [2.981, 13.849, 5.396]], "Te": [[0.077, 5.93, 8.179], [13.769, 13.669, 9.377], [12.716, 2.64, 7.832], [14.33, 9.733, 8.512], [10.853, 0.784, 7.036], [0.717, 9.612, 3.516], [9.285, 7.199, 10.3], [13.049, 1.553, 14.725], [7.926, 2.862, 5.954], [13.082, 8.793, 3.226], [1.017, 7.592, 5.933], [11.68, 12.247, 4.004], [1.601, 3.624, 8.093], [11.85, 7.916, 14.783], [7.906, 0.276, 5.105], [13.316, 6.911, 5.264], [0.864, 14.422, 12.051]]}}, "run_times": ["melt and quench on a learned NEP in LAMMPS, and an anneal on PET-MAD-S 1.6, 6 runs (100 atoms): 1,132 to 1,513 s each on 4 vCPUs (AMD EPYC).", "r²SCAN+rVV10 relaxation in VASP, 6 runs (100 atoms): 387 to 2,107 s each on 16 vCPUs (AMD EPYC, Intel Xeon).", "r²SCAN response to a field in VASP, 4 runs (100 atoms): 1,671 to 3,280 s each on 16 vCPUs (AMD EPYC).", "r²SCAN+rVV10 force constants in VASP, 4 runs (100 atoms): 580 to 866 s each on 16 vCPUs (AMD EPYC, Intel Xeon).", "r²SCAN+rVV10 elastic constants in VASP, 5 runs (100 atoms): 778 to 1,526 s each on 16 vCPUs (AMD EPYC, Intel Xeon).", "HSE06 levels in VASP, 4 runs (100 atoms): 168 to 296 s each on 16 vCPUs (AMD EPYC).", "r²SCAN optical spectrum in VASP, 4 runs (100 atoms): 617 to 935 s each on 16 vCPUs (AMD EPYC).", "r²SCAN+rVV10 elastic constants in VASP, with no result: 1,474 s on 16 vCPUs (AMD EPYC)."]}